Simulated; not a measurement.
{"formula": "La4Bi2S9", "space_group": "Pnma", "property": "refractive index and optical absorption", "method": {"name": "r²SCAN+rVV10 by independent particles, moved to HSE06's gap, without excitons, local fields, phonons or spin–orbit coupling", "program": "dft", "known_error": "In our tests on 54 crystals with direct gaps over 1.2 eV, it missed the refractive index measured below the gap by 3% on average, while Abbe numbers were about a quarter too high, and absorption near the edge was often only half the measured."}, "notes": ["If p, d or f levels of Bi form a band edge, spin–orbit coupling mixes them, which can brighten a weak or forbidden transition, though not one that parity forbids, and can shrink the spread between polarisations. r²SCAN+rVV10 misplaces the f levels of La, so the transitions from or to them are unreliable.", "The onsets share the error of HSE06's gap. In our tests on 150 semiconductors to which it gave 1 to 4 eV, HSE06 missed the measured gap by 0.3 eV on average, and was up to about 1 eV too narrow in ionic ones."], "caution": "Some of these results are doubtful; see the notes after them.", "structure": {"cell": {"a": 28.467, "b": 4.025, "c": 12.907}, "sites": [["La", "4c", 0.0509, 0.25, 0.2444], ["La", "4c", 0.1866, 0.25, 0.1124], ["La", "4c", 0.3075, 0.25, 0.9319], ["La", "4c", 0.3206, 0.25, 0.2674], ["Bi", "4c", 0.0606, 0.25, 0.5742], ["Bi", "4c", 0.4344, 0.25, 0.4445], ["S", "4c", 0.1341, 0.25, 0.9013], ["S", "4c", 0.1453, 0.25, 0.322], ["S", "4c", 0.1574, 0.25, 0.598], ["S", "4c", 0.2558, 0.25, 0.7358], ["S", "4c", 0.2687, 0.25, 0.469], ["S", "4c", 0.3881, 0.25, 0.6286], ["S", "4c", 0.4396, 0.25, 0.2115], ["S", "4c", 0.4602, 0.25, 0.9049], ["S", "4c", 0.4987, 0.25, 0.6119]], "relaxed_in": "r²SCAN+rVV10", "starting_structure": "a calculated one from the Materials Project"}, "values": {"refractive_index_at_long_wavelengths": 2.9, "electronic_permittivity": 8.39, "refractive_index_at_589_nm": 3.24, "refractive_index_at_589_nm_by_polarisation": {"along a": 3.32, "along b": 3.21, "along c": 3.2}, "birefringence_at_long_wavelengths": 0.065, "birefringence_at_589_nm": 0.119, "abbe_number": null, "onset_of_direct_absorption_at_1_per_μm_eV": 2.27, "onset_above_band_gap_eV": 0.56, "onset_of_direct_absorption_at_10_per_μm_eV": 2.88, "direct_absorption_at_589_nm_per_μm": 0.3, "efficiency_of_an_ideal_solar_cell_0.5_μm_thick_by_direct_absorption_percent": 13.7}, "ground_state": {"method": "r²SCAN+rVV10", "program": "dft", "energy_above_hull_meV_per_atom": 13, "magnetic_order": "none"}, "notes_on_the_results": {"notes": ["Every transition is moved up by 0.44 eV, which makes the least direct gap 1.70 eV, as in HSE06. That is also its band gap.", "The transition across r²SCAN+rVV10's least direct gap, at Γ, is forbidden or nearly so: its Kane energy 2|p|²/m is under 0.01 eV. The first transition at that point whose mean Kane energy is 1 eV or more lies 1.06 eV higher.", "Direct absorption that is under 1 per μm, but can still matter in a thick piece, begins at the least direct gap of 1.70 eV.", "Some polarisation reaches 1 per μm at 2.21 eV, and at 2.46 eV all of them do, a spread of 0.25 eV. By axis, it is first reached at 2.21 eV along a, 2.46 eV along b and 2.28 eV along c.", "Up to 9 eV, the mean ε₂, smoothed, has a peak of 14 at 4.4 eV.", "Light of 589 nm lies above the direct gap, so the index there is the real part of a complex one, which we haven't tested and which can change fast with the wavelength. The mean index rises by 0.3289 from 656 to 486 nm, for an Abbe number of 6.8, which doesn't count, since the crystal absorbs at or near those wavelengths.", "Sunlight (AM1.5G) offers 22.4 mA/cm² above the band gap of 1.70 eV, of which a film 500 nm thick on a mirror, with no reflection at its front, absorbs 10.7. With only the radiative loss of a perfect absorber with that gap, a film's efficiency would be 13.7%.", "Spin–orbit coupling, which is left out, narrows the least direct gap by 0.05 eV, and may move the onsets by as much.", "The remaining notes are on the crystal's structure and ground state.", "Spin–orbit coupling narrows the gap in r²SCAN+rVV10 little, if at all. In our tests on such compounds of Pb, Bi or Po, that gap was typically 20 to 30% narrower than HSE06's, which may itself be too wide."]}, "run_times": {"this_property": ["HSE06 single point (60 atoms, 6 k-points): 83 s on 32 vCPUs (AMD EPYC).", "r²SCAN+rVV10 single point with independent-particle optics (60 atoms, 21 k-points, 460 empty bands): 28 min on 32 vCPUs (AMD EPYC).", "r²SCAN+rVV10 single point with independent-particle optics (60 atoms, 21 k-points, 1 k-point for the optics, 280 empty bands): 80 s on 16 vCPUs (AMD EPYC).", "Together these used 16 vCPU-hours."]}}